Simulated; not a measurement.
{"formula": "Sc5PtAg4", "space_group": "P4/mmm", "property": "optical response and colour of a metal", "method": {"name": "r²SCAN", "program": "dft", "known_error": "In our tests on 21 metals, its reflectance near 633 nm missed the measured one by 4 percentage points in the median, but by 19 to 28 in copper, TiN and AuAl₂, and in an earlier test by 38 in VN."}, "notes": ["The spectrum is that of independent particles, without local fields or spin–orbit coupling. The free electrons' damping isn't calculated, but taken as 0.1 eV. The transitions between bands are smeared by 0.1 eV, and their lifetimes, which would smooth peaks and dips, are left out.", "A reflectance is a flat surface's at normal incidence, and the colour is that of its mirror reflection in daylight. They and ε are means over polarisations. The film is free-standing and has that mean ε, and the sunlight is AM1.5G. The sphere is far smaller than the wavelength, and a value for a range is a mean over photon energy.", "r²SCAN puts the filled d bands of Ag too high, so any transitions from them begin too low, in a true metal by some tenths of an eV.", "The lowest plasmon is taken as the first energy at which ε₁ rises through zero with an ε₂ under 2, or under 5 if that zero is sharp. The strongest peak of energy loss can lie far higher. Over 8 eV ε₁ often grazes zero, so the plasmon can be many eV wide, and another zero could have counted. Its energy hasn't been tested against measurement."], "values": {"unscreened_plasma_energy_of_free_electrons_eV": 4.97, "least_unscreened_plasma_energy_over_polarisations_eV": 4.36, "polarisation_of_plasmon_and_onset": "across c", "lowest_plasmon_eV": 11.34, "interband_onset_eV": null, "reflectance_percent": {"450 nm": 33, "550 nm": 34, "633 nm": 47, "650 nm": 50}, "permittivity_at_633_nm": {"ε1": -2.9, "ε2": 6.5}, "interband_ε2": {"0.5 eV": 55, "0.75 eV": 19, "1 eV": 9.6, "1.25 eV": 7.2, "1.5 eV": 6.8, "2 eV": 6.1, "3 eV": 7.1, "5 eV": 7.5}, "plasmonic_quality_−ε1/ε2_at_633_nm": 0.44, "colour_CIELAB": {"L*": 67, "a*": 10, "b*": 5, "C*": 11}, "sunlight_absorbed_by_an_opaque_piece_percent": 40, "daylight_through_a_10_nm_film_percent": 54, "width_of_hyperbolic_range_eV": 0.0, "absorption_of_a_small_sphere_in_water_um2_per_um3": {"400 to 700 nm": 29, "700 to 1350 nm": 9.4}, "mean_interband_ε2_from_800_to_2500_nm": 15}, "structure": {"cell": {"a": 3.381, "c": 17.013}, "sites": [["Sc", "1a", 0, 0, 0], ["Sc", "2g", 0, 0, 0.2034], ["Sc", "2g", 0, 0, 0.4083], ["Pt", "1d", 0.5, 0.5, 0.5], ["Ag", "2h", 0.5, 0.5, 0.101], ["Ag", "2h", 0.5, 0.5, 0.3046]], "relaxed_in": "r²SCAN", "starting_structure": "a calculated one from the Alexandria database"}, "ground_state": {"method": "r²SCAN", "program": "dft", "energy_above_hull_meV_per_atom": 27, "magnetic_order": "none"}, "notes_on_the_results": {"notes": ["The free electrons' plasma energy is 4.97 eV (5.3 across c and 4.4 along c). The plasmon is given for light polarised across c, where the crystal conducts best. That polarisation's ε₁ first rises through zero at 2.26 eV, but with an ε₂ of 6.1 that is too damped to count as a plasmon. The lowest zero that is sharp, or has little loss, is the plasmon at 11.34 eV.", "Up to 8 eV, the mean ε₂ of the transitions between bands has local peaks of 7.2 at 2.8 eV and 12 at 6.4 eV. For light polarised across c, the ε₂ of the transitions between bands is already over 1 at 0.3 eV, the lowest energy that is looked at, so no onset is given. A clear window, in which it stays under 1 just above the plasmon, is looked for only where the plasmon lies under 5 eV.", "Between 0.5 and 5 eV, a small sphere of it in water absorbs with its most prominent peak at 2.08 eV, where its cross-section for each volume is 33 μm² per μm³ and ε is −1.7 + 6.2i. By 5 eV that cross-section has risen further, to 43. The sphere's plasmon needs ε₁ near −3.5 and a small ε₂.", "From 6.26 eV to 6.34 eV, ε₁ is negative for one polarisation and positive for another. But to count as hyperbolic it has to be larger in size than ε₂ in both, and no such range is 0.05 eV wide. Within that stretch it comes nearest at 6.31 eV, where ε is −0.67 + 11i across c and 0.66 + 11i along c."]}, "run_times": {"this_property": ["r²SCAN single point with independent-particle optics (10 atoms, 324 k-points, 162-point k-mesh for the optics, 167 bands, k·p interpolation between the k-points): 1.7 min on 4 vCPUs (AMD EPYC)."]}}